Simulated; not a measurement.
{"formula": "Cd4SiS6", "space_group": "Cc", "property": "band gap", "method": {"name": "HSE06, without phonons or spin–orbit coupling, but for the values that name the coupling", "program": "dft", "known_error": "In our tests on 150 semiconductors to which it gave 1 to 4 eV, HSE06 missed the measured gap by 0.3 eV on average, and was up to about 1 eV too narrow in ionic ones."}, "values": {"band_gap_eV": 2.55, "gap_type": "direct", "valence_top_at": "Γ", "conduction_bottom_at": "Γ", "least_direct_gap_eV": 2.55, "band_gap_with_spin_orbit_eV": 2.55}, "measured": ["Measured: band gap 2.75 eV (monoclinic)."], "structure": {"cell": {"a": 12.432, "b": 7.097, "c": 12.457, "beta": 110.54}, "sites": [["Cd", "4a", 0, 0.0774, 0], ["Cd", "4a", 0.1319, 0.3023, 0.3446], ["Cd", "4a", 0.3167, 0.3879, 0.6926], ["Cd", "4a", 0.3441, 0.1056, 0.0043], ["Si", "4a", 0.0674, 0.23, 0.7549], ["S", "4a", 0.1116, 0.4719, 0.6768], ["S", "4a", 0.1373, 0.0131, 0.2068], ["S", "4a", 0.1405, 0.2703, 0.9354], ["S", "4a", 0.3222, 0.2485, 0.507], ["S", "4a", 0.3863, 0.2617, 0.2031], ["S", "4a", 0.4485, 0.2707, 0.8862]], "relaxed_in": "r²SCAN", "starting_structure": "a measured one from the Crystallography Open Database"}, "ground_state": {"method": "r²SCAN", "program": "dft", "energy_above_hull_meV_per_atom": 0, "band_gap_eV": 1.97, "magnetic_order": "none"}, "notes_on_the_results": {"notes": ["Spin–orbit coupling doesn't change the gap in r²SCAN on this structure, and so is taken not to change HSE06's."]}, "run_times": {"this_property": ["HSE06 single point with band energies (22 atoms, 24 k-points, bands at 3 k-points): 41 s on 32 vCPUs (AMD EPYC).", "r²SCAN+SOC single point with band energies (22 atoms, 24 k-points, with a search for the band edges over many further k-points): 3.3 min on 16 vCPUs (AMD EPYC).", "Together these used 75 vCPU-minutes.", "Of these, the runs added for a study of the band edges with spin–orbit coupling (methods run: r²SCAN+SOC) used 53 vCPU-minutes.", "A calculation may also rest on runs that weren't added for it."]}}